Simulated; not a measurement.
{"formula": "Sr2YAg5S6", "space_group": "C2/m", "property": "self-trapping of a carrier as a small polaron", "of": {"carrier": "hole"}, "method": {"name": "r²SCAN supercell at one k-point, searched from several distortions in PBEsol, with the carrier's self-interaction avoided by taking its energy from an orbital of the distorted, neutral cell and its forces from a run with a twentieth of it", "program": "VASP 6.6.1, with our DFT code for the permittivities", "known_error": "In 34 cases in oxides and halides, of which only three were free holes, it agreed with measurement on whether a carrier traps itself."}, "notes": ["Only a few of the crystal's bonds and sites were distorted, so a trap elsewhere isn't ruled out.", "The remaining notes are on the crystal's structure and ground state.", "r²SCAN puts Cu's and Ag's filled d levels too high, so such a compound's gap is typically 0.6 to 1.1 eV too narrow, and can close."], "values": {"trapping_energy_eV": 0.0}, "structure": {"cell": {"a": 13.724, "b": 4.048, "c": 11.226, "beta": 96.6}, "sites": [["Ag", "2a", 0, 0, 0], ["Ag", "4i", 0.0122, 0, 0.2509], ["Ag", "4i", 0.3479, 0, 0.0415], ["Sr", "4i", 0.2568, 0, 0.6953], ["Y", "2d", 0, 0.5, 0.5], ["S", "4i", 0.1289, 0, 0.4504], ["S", "4i", 0.1579, 0, 0.1135], ["S", "4i", 0.3998, 0, 0.271]], "relaxed_in": "r²SCAN", "starting_structure": "a calculated one, made by putting other elements into a structure from the Materials Project or the Crystallography Open Database and relaxing it with the learned potential PET-OMat"}, "ground_state": {"method": "r²SCAN", "program": "our DFT code", "energy_above_hull_meV_per_atom": 0, "magnetic_order": "none"}, "notes_on_the_results": {"notes": ["The supercell has 70 atoms, and its images lie 11.2 Å apart. In that cell, at one mean-value k-point, away from Γ, VASP relaxed eight starting distortions with PBEsol, in which none bound the hole, and then the likeliest of them with r²SCAN. In r²SCAN, at that k-point, the undistorted cell's highest filled orbital is 51% on S and 46% on Ag, counting only what lies within spheres about the atoms.", "No self-trapped hole was found. From the likeliest starting structure it spread too far to count as localised in both functionals, even when the forces that it exerts on the atoms were artificially increased. So the trapping energy is given as 0. A large polaron, wider than the cell, isn't ruled out.", "A starting distortion around a single atom was calculated for Ag and S, and for no other element. A lower state may have been missed, since the starting structures covered two of the three sites of Ag and two of the three sites of S."]}, "run_times": {"this_property": ["Our DFT code, r²SCAN single point (14 atoms, 36 k-points): 16 s on 4 vCPUs (Intel Xeon Platinum 8488C).", "Our DFT code, r²SCAN DFPT Γ-point phonons, permittivity and Born charges with their ground state (14 atoms, 60 k-points, further k-points of its own for the field's response): 82 s on 16 vCPUs (AMD EPYC).", "pydefect, finite-size charge corrections, 3 runs: 2 s each on 4 vCPUs (AMD EPYC), summing to 6 s."]}}